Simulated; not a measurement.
{"formula": "Sr5SnTe6", "space_group": "C2/m", "property": "band gap", "method": {"name": "HSE06, without phonons or spin–orbit coupling, but for the values that name the coupling", "program": "dft", "known_error": "In our tests on 150 semiconductors to which it gave 1 to 4 eV, HSE06 missed the measured gap by 0.3 eV on average, and was up to about 1 eV too narrow in ionic ones."}, "notes": ["HSE06's band edges were sought on its k-mesh, at points where the ground state's bands lie at or near their edges, and where its own levels pointed to a narrower gap. So a place that symmetry doesn't fix is usually taken from those bands, and is only rough.", "The change that spin–orbit coupling makes to the gap is from HSE06 made self-consistent with it.", "In our tests on 16 gaps under 4 eV, HSE06 with the coupling was 0.2 eV narrower than measured on average, and it can be 1 eV narrower in an ionic crystal.", "Coordinates of k are in the reciprocal axes of the conventional cell."], "structure": {"cell": {"a": 8.113, "b": 14.05, "c": 8.114, "beta": 109.47}, "sites": [["Sr", "2a", 0, 0, 0], ["Sr", "4g", 0, 0.333, 0], ["Sr", "4h", 0, 0.1665, 0.5], ["Sn", "2d", 0, 0.5, 0.5], ["Te", "4i", 0.2551, 0, 0.7461], ["Te", "8j", 0.2456, 0.3364, 0.7462]], "relaxed_in": "r²SCAN+rVV10", "starting_structure": "a calculated one from the Alexandria database"}, "values": {"band_gap_eV": 2.44, "gap_type": "indirect", "valence_top_at": "near k = (0.25, 0, 0.25)", "conduction_bottom_at": "zone-boundary point k = (0.5, 0.5, −0.5)", "least_direct_gap_eV": 2.74, "least_direct_gap_at": "zone-boundary point k = (0, 1, 0)", "band_gap_with_spin_orbit_eV": 2.38, "least_direct_gap_with_spin_orbit_eV": 2.67}, "ground_state": {"method": "r²SCAN+rVV10", "program": "dft", "energy_above_hull_meV_per_atom": 24, "band_gap_eV": 2.12, "band_gap_with_spin_orbit_eV": 2.07, "magnetic_order": "none"}, "run_times": {"this_property": ["HSE06 single point with band energies, 2 runs (12 atoms): 16 s (8 k-points, bands at 1 k-point) and 47 s (3×3×3 k-mesh, bands at 8 k-points) on 16 vCPUs (AMD EPYC).", "HSE06+SOC single point with band energies (12 atoms, 8 k-points, bands at 1 k-point): 76 s on 32 vCPUs (AMD EPYC).", "Together these used 57 vCPU-minutes."]}}